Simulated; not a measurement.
{"formula": "Sr3GeCl2", "space_group": "Immm", "property": "band gap", "method": {"name": "HSE06, without phonons or spin–orbit coupling, but for the values that name the coupling", "program": "dft", "known_error": "In our tests on 27 semiconductors to which it gave under 1 eV, HSE06 missed the measured gap by 0.2 eV on average."}, "notes": ["The change that spin–orbit coupling makes to the gap is from HSE06 made self-consistent with it.", "Coordinates of k are in the reciprocal axes of the conventional cell."], "structure": {"cell": {"a": 4.535, "b": 6.142, "c": 13.213}, "sites": [["Sr", "2a", 0, 0, 0], ["Sr", "4i", 0, 0, 0.3465], ["Ge", "2d", 0.5, 0, 0.5], ["Cl", "4j", 0.5, 0, 0.1732]], "relaxed_in": "r²SCAN+rVV10", "starting_structure": "a calculated one, made by putting other elements into a structure from the Materials Project or the Crystallography Open Database and relaxing it with the learned potential PET-OMat"}, "values": {"band_gap_eV": 0.4, "gap_type": "indirect", "valence_top_at": "Γ", "conduction_bottom_at": "zone-boundary point k = (0, 0, 1)", "least_direct_gap_eV": 0.48, "least_direct_gap_at": "Γ", "band_gap_with_spin_orbit_eV": 0.4, "least_direct_gap_with_spin_orbit_eV": 0.48}, "ground_state": {"method": "r²SCAN+rVV10", "program": "dft", "energy_above_hull_meV_per_atom": 32, "band_gap_eV": 0.07, "magnetic_order": "none"}, "run_times": {"this_property": ["HSE06 single point with band energies, 2 runs (6 atoms, 72 k-points): 12 s (bands at 1 k-point) and 20 s (bands at 4 k-points) on 16 vCPUs.", "r²SCAN+SOC single point with band energies (6 atoms, 144 k-points, with a search for the band edges over many further k-points): 9 s on 16 vCPUs (Intel Xeon).", "HSE06+SOC single point (6 atoms, 72 k-points): 46 s on 16 vCPUs (Intel Xeon).", "HSE06+SOC single point with band energies (6 atoms, 72 k-points, bands at 4 k-points): 76 s on 16 vCPUs (Intel Xeon).", "r²SCAN single point, 2 runs (6 atoms): 7 s (48 k-points) and 12 s (192 k-points) on 4 vCPUs (Intel Xeon).", "r²SCAN single point with band energies, 2 runs (6 atoms, 135 k-points): 8 s (bands at 9 k-points) and 17 s (bands at 110 k-points) on 4 vCPUs (Intel Xeon).", "Together these used 46 vCPU-minutes."]}}